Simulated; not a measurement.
{"molecule": "Cu(allyl)2", "what": "How bis(allyl)copper ionises, takes up an electron and breaks into ions, in the gas", "formula": "C6H10Cu", "ligands": {"allyl": "allyl"}, "about": "Each species is calculated as one molecule in vacuum, in its lowest form found. Molecules are chosen to fill series, and some have never been made.", "series": ["The ions of M(allyl)2, in the gas", "The ions of CuX2, in the gas", "Ions by the loss of allyl from M(allyl)2, in the gas", "Ions by the loss of X from CuX2, in the gas"], "method": {"program": "PySCF 2.15.1, with density fitting. Our own code converges most of its orbitals, by direct minimisation, moves the atoms, and does some of its sums in a faster order.", "structures": "Relaxed in ωB97X-D3(BJ) and def2-TZVP (def2-SVP on C and H past 12 atoms), with core potentials beyond Kr, and with diffuse s and p functions for an anion. Differences of its forces gave the harmonic vibrations. Hirshfeld's charges and spins rest on spherical, spin-restricted Hartree–Fock atoms in their ground configurations, with fractional fillings.", "search": "A neutral's shapes, conformers and spins were searched with the learned potential OrbMol-v2, and then with DFT. Each ion was relaxed in its likely spins, first in def2-SVP, from the neutral's structure, from forms that the potential proposed and, with up to 8 atoms, from stretched and bent ones. It's the lowest form that any start reached, even if its bonds changed. Other isomers weren't searched for, and may lie lower.", "energies": "Differences of single points on those structures, with all electrons and scalar relativity (X2C), in x2c-TZVPPall with diffuse s, p and d functions (on H, x2c-TZVPall with a diffuse s). Each electronic state is the lowest found in ωB97X-D3(BJ), and the other methods start from it. Open shells are unrestricted, and so is a singlet where that was found to lower it. The main method is ωB97M-V, whose VV10 term is added after convergence, and B2GP-PLYP is a double hybrid. Each species has the spin that is lowest in ωB97M-V, unless all three other functionals put another lower. PBE0, and r²SCAN more so, tend to spread a hole or an extra electron too widely, which makes such ions too stable. An anion counts only if it holds its electron, in ωB97M-V and at its own structure, since the energy of one that doesn't depends on the basis.", "CCSD(T)": "On BHandHLYP's determinant of the same state, in x2c-QZVPPall with diffuse s to f functions (on H, x2c-TZVPPall with diffuse s and p). The empty orbitals are cut to the natural ones with fillings over about 10⁻⁴, and MP2 adds the rest. The valence is correlated, with the outer core of groups 1 to 12 and the filled d shell of groups 13 and 14. It isn't extrapolated to a complete basis.", "shared_terms": "Every method's value includes the same spin–orbit shift, from two-component X2C with Boettger's screening, in a split-valence basis, with 30% exact and 70% non-collinear Slater exchange, whose spin part is scaled where a transition metal's spin would otherwise change. In tests that scaling itself lowered a state by up to 0.14 eV (2% of an ionisation energy), and which states had it isn't recorded. The shift can also miss much of a degenerate level's lowering, which matters most in small radicals of heavy metals. Adiabatic values and thresholds are for 0 K, with the same unscaled zero-point energies. Vertical ones have none. An affinity is positive where the anion lies below the neutral.", "neutrals_whose_search_was_refined_in_PBE0-D3(BJ)_in_dft": ["Cu(allyl)2", "Cu(allyl)", "allyl"]}, "checks_against_measurements": ["On 24 measured vertical ionisation energies of transition metals' compounds (d⁰ and d¹⁰ halides and oxides, metallocenes and two carbonyls), ωB97M-V is off by a mean of 0.22 eV (2.3%), which passes the limit of 5% that was set beforehand, as do its trends. It had no case like this one, so this counts as unchecked.", "On 23 measured adiabatic ionisation energies of transition metals' compounds (small oxides, carbonyls, Cp compounds and three monofluorides), ωB97M-V is off by a mean of 0.22 eV (2.9%), which passes the limit of 5% that was set beforehand, as do its trends. It had no case like this one, so this counts as unchecked.", "On 36 measured adiabatic electron affinities of transition metals' compounds (mostly oxides and carbonyls, with only two halides), ωB97M-V is off by a mean of 0.20 eV (9.8%), which passes the limit of 12% that was set beforehand, as do its trends. It had no case like this one, so this counts as unchecked.", "On 14 measured vertical detachment energies (two thirds of them of metal halides' closed-shell anions), ωB97M-V is off by a mean of 0.13 eV (2.7%), but that is too few to judge. It gave no value for 1 more. Its mean signed error is -2.0%, and its largest is 0.22 eV. Its differences between related molecules are 17% off, and 5 of the 5 that are clearly not zero have the right sign. The other methods' mean errors are PBE0-D3(BJ) 11.1% on 14, r²SCAN-D4 15.0% on 14, B2GP-PLYP-D3(BJ) 5.4% on 14, CCSD(T) 1.2% on 14.", "On 16 measured thresholds of dissociative ionisation (of halomethanes, three hydrides and three carbonyls), ωB97M-V is off by a mean of 0.25 eV (2.1%), which passes the limit of 3% that was set beforehand, as do its trends. It had no case like this one, so this counts as unchecked.", "Vertical affinities and the other thresholds have no check of their own."], "check_of_the_search": "120 of these molecules, of up to 25 atoms, were drawn at random and calculated again from other starts, with twice the search. Of 63 main-group ones, 59 kept their ionisation energies and adiabatic affinity within 0.05 eV (about 0.5% of an ionisation energy), and in 1 a value changed by over 0.2 eV or only one search found the ion. Of 57 with a transition metal, 54 kept their ionisation energies and adiabatic affinity within 0.05 eV (about 0.5% of an ionisation energy), and in none a value changed by over 0.2 eV or only one search found the ion.", "check_in_a_second_code": "Psi4 1.11 repeated ωB97M-V's single points for 56 small molecules drawn at random, from its own first guess and with no search for the electronic state. Of 99 adiabatic ionisation energies and affinities, 88 agree within 0.02 eV (about 0.2% of an ionisation energy, or 1% of an affinity), and 9 differ by over 0.1 eV. In 8 of those Psi4's total energies are the higher, as they would be if it stopped in a higher state. The median difference is 0.3 meV. ", "doubts": ["Some of these results are doubtful; see the notes after them."], "ionisation": {"vertical_ionisation_energy": {"eV": {"ωB97M-V": 6.32, "PBE0-D3(BJ)": 6.27, "r²SCAN-D4": 6.21, "B2GP-PLYP-D3(BJ)": 6.39, "CCSD(T)": 6.27}, "agreement": "They agree on its sign, and span 0.18 eV (3% of ωB97M-V's).", "of_which_eV": {"spin–orbit": 0.0}}, "adiabatic_ionisation_energy": {"eV": {"ωB97M-V": 5.83, "PBE0-D3(BJ)": 5.82, "r²SCAN-D4": 5.76, "B2GP-PLYP-D3(BJ)": 5.48, "CCSD(T)": 5.65}, "agreement": "They agree on its sign, and span 0.35 eV (6% of ωB97M-V's).", "of_which_eV": {"zero-point": 0.13, "spin–orbit": 0.0}}, "the_ion's_relaxation_from_the_neutral's_structure_in_ωB97M-V_eV": -0.62, "the_orbital_that_is_emptied_in_ωB97M-V": {"percent_on": {"C 2p": 84, "Cu 3d": 12}, "rms_radius_Å": 2.1, "note": "One of the two states is a broken-symmetry singlet, which can make this orbital too local.", "without_that_electron_it_is_a": "singlet"}}, "attachment": {"vertical_electron_affinity": {"eV": {"ωB97M-V": 0.69, "PBE0-D3(BJ)": 0.55, "r²SCAN-D4": 0.48, "B2GP-PLYP-D3(BJ)": 0.7, "CCSD(T)": 0.77}, "agreement": "They agree on its sign, and span 0.29 eV (42% of ωB97M-V's).", "of_which_eV": {"spin–orbit": 0.0}}, "adiabatic_electron_affinity": {"the_ion_is": "rearranged", "eV": {"ωB97M-V": 1.98, "PBE0-D3(BJ)": 1.78, "r²SCAN-D4": 1.54, "B2GP-PLYP-D3(BJ)": 1.99, "CCSD(T)": 1.89}, "agreement": "They agree on its sign, and span 0.45 eV (23% of ωB97M-V's).", "of_which_eV": {"zero-point": 0.05, "spin–orbit": 0.0}}, "anion's_vertical_detachment_energy": {"the_ion_is": "rearranged", "eV": {"ωB97M-V": 2.94, "PBE0-D3(BJ)": 2.64, "r²SCAN-D4": 2.5, "B2GP-PLYP-D3(BJ)": 2.95, "CCSD(T)": 3.06}, "agreement": "They agree on its sign, and span 0.56 eV (19% of ωB97M-V's).", "of_which_eV": {"spin–orbit": 0.0}}, "the_ion's_relaxation_from_the_neutral's_structure_in_ωB97M-V_eV": -1.24, "the_extra_electron's_orbital_in_the_relaxed_anion_in_ωB97M-V": {"percent_on": {"C 2p": 59, "Cu 3d": 24, "Cu 4s": 14}, "rms_radius_Å": 2.0, "without_that_electron_it_is_a": "doublet"}, "notes": ["Cu(allyl)2⁻ has 2 stretched or broken Cu–C bonds (3.78 Å).", "A spectrum is unlikely to show the adiabatic value, since that form is so unlike the neutral, and a barrier may lie between them."]}, "breaking": {"a_threshold_is": "The least energy that an electron has to bring, for two parts at rest in their lowest forms. An ion can appear later than that, since no barrier or rate of breaking is calculated, and attachment happens only at the molecule's resonances, which aren't calculated either. A negative threshold means that the step gives out energy. To break a bond into neutrals or an ion pair, an electron usually has to excite the molecule first, which can take several eV more than the energy given. Only the breaks that are listed were calculated, and another, such as one within a ligand or the loss of H2 or HX, may need less.", "breaks": [{"parts": [{"species": "Cu(allyl)", "name": "(allyl)copper", "spins": {"Cu(allyl)": "singlet", "Cu(allyl)⁺": "doublet", "Cu(allyl)⁻": "doublet"}, "in_ωB97M-V_eV": {"adiabatic ionisation energy": 7.25, "adiabatic electron affinity": 0.58}}, {"species": "allyl", "name": "allyl radical", "spins": {"allyl": "doublet", "allyl⁺": "singlet", "allyl⁻": "singlet"}, "in_ωB97M-V_eV": {"adiabatic ionisation energy": 8.01, "adiabatic electron affinity": 0.49}}], "thresholds": [{"bond dissociation energy at 0 K": "Cu(allyl)2 → Cu(allyl) + allyl", "eV": {"ωB97M-V": 1.39, "PBE0-D3(BJ)": 1.49, "r²SCAN-D4": 1.8, "B2GP-PLYP-D3(BJ)": 1.44, "CCSD(T)": 1.68}, "agreement": "They agree on its sign, and span 0.41 eV (29% of ωB97M-V's).", "of_which_eV": {"zero-point": -0.06, "spin–orbit": 0.0}}, {"dissociative ionisation": "e⁻ + Cu(allyl)2 → Cu(allyl)⁺ + allyl + 2 e⁻", "eV": {"ωB97M-V": 8.63, "PBE0-D3(BJ)": 8.75, "r²SCAN-D4": 9.1, "B2GP-PLYP-D3(BJ)": 8.81, "CCSD(T)": 9.01}, "agreement": "They agree on its sign, and span 0.47 eV (5% of ωB97M-V's).", "of_which_eV": {"zero-point": -0.09, "spin–orbit": 0.0}, "dissociation_energy_of_Cu(allyl)2⁺_into_these_in_ωB97M-V_eV": 2.8}, {"dissociative ionisation": "e⁻ + Cu(allyl)2 → Cu(allyl) + allyl⁺ + 2 e⁻", "eV": {"ωB97M-V": 9.4, "PBE0-D3(BJ)": 9.68, "r²SCAN-D4": 10.1, "B2GP-PLYP-D3(BJ)": 9.41, "CCSD(T)": 9.77}, "agreement": "They agree on its sign, and span 0.70 eV (7% of ωB97M-V's).", "of_which_eV": {"zero-point": 0.0, "spin–orbit": 0.0}, "dissociation_energy_of_Cu(allyl)2⁺_into_these_in_ωB97M-V_eV": 3.57}, {"dissociative attachment": "e⁻ + Cu(allyl)2 → Cu(allyl)⁻ + allyl", "eV": {"ωB97M-V": 0.8, "PBE0-D3(BJ)": 0.81, "r²SCAN-D4": 1.01, "B2GP-PLYP-D3(BJ)": 0.85, "CCSD(T)": 1.06}, "agreement": "They agree on its sign, and span 0.26 eV (32% of ωB97M-V's).", "of_which_eV": {"zero-point": -0.1, "spin–orbit": 0.0}, "dissociation_energy_of_Cu(allyl)2⁻_into_these_in_ωB97M-V_eV": 2.78}, {"dissociative attachment": "e⁻ + Cu(allyl)2 → Cu(allyl) + allyl⁻", "eV": {"ωB97M-V": 0.9, "PBE0-D3(BJ)": 1.09, "r²SCAN-D4": 1.46, "B2GP-PLYP-D3(BJ)": 0.97, "CCSD(T)": 1.21}, "agreement": "They agree on its sign, and span 0.56 eV (62% of ωB97M-V's).", "of_which_eV": {"zero-point": -0.14, "spin–orbit": 0.0}, "dissociation_energy_of_Cu(allyl)2⁻_into_these_in_ωB97M-V_eV": 2.88}, {"ion pair": "e⁻ + Cu(allyl)2 → Cu(allyl)⁺ + allyl⁻ + e⁻", "eV": {"ωB97M-V": 8.15, "PBE0-D3(BJ)": 8.35, "r²SCAN-D4": 8.76, "B2GP-PLYP-D3(BJ)": 8.35, "CCSD(T)": 8.54}, "agreement": "They agree on its sign, and span 0.61 eV (7% of ωB97M-V's).", "of_which_eV": {"zero-point": -0.16, "spin–orbit": 0.0}}]}], "notes": ["In ωB97M-V the lowest dissociative ionisation here is e⁻ + Cu(allyl)2 → Cu(allyl)⁺ + allyl + 2 e⁻, at 8.63 eV. It's the lowest in the other methods too.", "In ωB97M-V the lowest dissociative attachment here is e⁻ + Cu(allyl)2 → Cu(allyl)⁻ + allyl, at 0.80 eV. It's the lowest in the other methods too."]}, "structures": [{"species": "Cu(allyl)2", "spin": "doublet", "⟨S²⟩_in_ωB97M-V": 0.78, "in_ωB97X-D3(BJ)": {"parts": [{"part": "Cu", "count": 1, "Hirshfeld_charge_e": 0.46, "Hirshfeld_spin": 0.24}, {"part": "allyl", "count": 1, "distances_Å": {"Cu–C": [2.044, 2.059, 2.368]}, "Hirshfeld_charge_e": -0.23, "Hirshfeld_spin": 0.39}, {"part": "allyl", "count": 1, "distances_Å": {"Cu–C": [2.049, 2.062, 2.3]}, "Hirshfeld_charge_e": -0.23, "Hirshfeld_spin": 0.37}], "angles_degrees": {"allyl–Cu–allyl": [165]}, "zero_point_energy_eV": 3.758, "atoms_Å": "Cu 0.000 0.000 0.000; C 0.954 0.910 1.562; C 0.444 -0.353 1.979; C 0.885 -1.593 1.511; H 0.535 1.821 1.997; H 1.993 0.979 1.222; H -0.466 -0.351 2.595; H 0.372 -2.514 1.797; H 1.840 -1.686 0.983; C -0.301 1.008 -1.774; C -0.655 -0.363 -1.908; C -1.685 -0.998 -1.206; H -1.072 1.737 -1.499; H 0.544 1.399 -2.345; H 0.043 -1.010 -2.457; H -1.827 -2.078 -1.282; H -2.484 -0.414 -0.735"}}, {"species": "Cu(allyl)2⁺", "spin": "singlet", "spins_relaxed": ["singlet", "triplet"], "starts_relaxed": {"by the learned potential": 44, "by DFT": 4}, "in_ωB97X-D3(BJ)": {"parts": [{"part": "Cu", "count": 1, "Hirshfeld_charge_e": 0.6}, {"part": "allyl", "count": 2, "distances_Å": {"Cu–C": [2.026, 2.041, 2.043]}, "Hirshfeld_charge_e": 0.2}], "angles_degrees": {"allyl–Cu–allyl": [180]}, "zero_point_energy_eV": 3.889, "atoms_Å": "Cu 0.000 0.000 0.000; C 1.234 1.017 1.269; C 0.494 0.035 1.965; C 0.472 -1.300 1.504; H 1.108 2.075 1.509; H 2.170 0.743 0.764; H -0.292 0.363 2.656; H -0.238 -2.016 1.923; H 1.358 -1.726 1.013; C -0.469 1.301 -1.501; C -0.493 -0.033 -1.965; C -1.236 -1.014 -1.273; H -1.355 1.728 -1.012; H 0.243 2.017 -1.918; H 0.294 -0.362 -2.656; H -1.111 -2.072 -1.514; H -2.171 -0.739 -0.767"}}, {"species": "Cu(allyl)2⁻", "spin": "singlet", "spins_relaxed": ["singlet", "triplet"], "starts_relaxed": {"by the learned potential": 24, "by DFT": 4}, "in_ωB97X-D3(BJ)": {"parts": [{"part": "Cu", "count": 1, "Hirshfeld_charge_e": 0.22}, {"part": "allyl", "count": 2, "distances_Å": {"Cu–C": [1.989, 2.834, 3.782]}, "Hirshfeld_charge_e": -0.61}], "angles_degrees": {"allyl–Cu–allyl": [144]}, "zero_point_energy_eV": 3.713, "atoms_Å": "Cu 0.000 0.000 0.000; C 0.140 -0.338 1.955; C 1.139 -1.391 2.191; C 2.421 -1.273 2.612; H -0.869 -0.664 2.270; H 0.397 0.603 2.475; H 0.801 -2.414 1.956; H 3.081 -2.145 2.684; H 2.852 -0.295 2.859; C -0.152 0.374 -1.947; C -0.487 -0.871 -2.652; C -1.684 -1.286 -3.131; H -0.909 1.163 -2.114; H 0.842 0.753 -2.254; H 0.350 -1.579 -2.771; H -1.808 -2.277 -3.583; H -2.580 -0.657 -3.049"}}], "notes_on_the_results": {"doubts": ["ωB97M-V is 0.39 eV from CCSD(T) for e⁻ + Cu(allyl)2 → Cu(allyl)⁺ + allyl⁻ + e⁻ (and over 0.35 eV for 2 more thresholds), so the main value is unsure.", "In ωB97M-V, Cu(allyl)2⁺ at the neutral's structure is a mixture of spins (⟨S²⟩ is 0.30, against 0.00 for a pure singlet), and no energy is corrected for that."]}, "run_times": ["ωB97X-D3(BJ) relaxations of a neutral species, with its vibrations, and its single points in four functionals and with spin–orbit coupling, and its ions at that structure, its Hartree–Fock orbitals and its dipole in small fields, in PySCF (17 atoms): 1,057 s on 8 vCPUs (AMD EPYC).", "CCSD(T) in a quadruple-zeta basis, in PySCF, 6 runs (17 atoms): 811 to 12,176 s each on 32 vCPUs (AMD EPYC, Intel Xeon).", "search over the ions' shapes, conformers and spins, with the learned potential OrbMol-v2, 3 runs (8 to 17 atoms): 23 to 153 s each on 4 vCPUs (AMD EPYC, Intel Xeon).", "ωB97X-D3(BJ) relaxations of a cation, with its vibrations, and its single points in four functionals and with spin–orbit coupling, in PySCF (17 atoms): 866 s on 8 vCPUs (AMD EPYC).", "ωB97X-D3(BJ) relaxations of an anion, with its vibrations, and its single points in four functionals and with spin–orbit coupling, in PySCF (17 atoms): 1,227 s on 8 vCPUs (AMD EPYC).", "ωB97X-D3(BJ) relaxations of a neutral species, with its vibrations, and its single points in four functionals and with spin–orbit coupling, and its ions at that structure, its Hartree–Fock orbitals and its dipole in small fields, in PySCF, 2 runs (8 to 9 atoms): 275 to 585 s each on 4 vCPUs (AMD EPYC).", "CCSD(T) in a quadruple-zeta basis, in PySCF, 6 runs (9 atoms): 113 to 1,042 s each on 16 vCPUs (AMD EPYC, Intel Xeon).", "ωB97X-D3(BJ) relaxations of a cation, with its vibrations, and its single points in four functionals and with spin–orbit coupling, in PySCF, 2 runs (8 to 9 atoms): 130 to 497 s each on 4 vCPUs (AMD EPYC, Intel Xeon).", "ωB97X-D3(BJ) relaxations of an anion, with its vibrations, and its single points in four functionals and with spin–orbit coupling, in PySCF, 2 runs (8 to 9 atoms): 205 to 774 s each on 4 vCPUs (AMD EPYC).", "CCSD(T) in a quadruple-zeta basis, in PySCF, 3 runs (8 atoms): 22 to 119 s each on 4 vCPUs (AMD EPYC).", "a repeat of two charges' ωB97M-V single points, for the orbital between them, in PySCF (17 atoms): 126 s on 8 vCPUs (Intel Xeon)."]}